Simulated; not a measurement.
{"formula": "AcSCl", "space_group": "P2_1/c", "property": "refractive index and optical absorption", "method": {"name": "r²SCAN+rVV10 by independent particles, moved to HSE06's gap, without excitons, local fields, phonons or spin–orbit coupling", "program": "dft", "known_error": "In our tests on 54 crystals with direct gaps over 1.2 eV, it missed the refractive index measured below the gap by 3% on average, while Abbe numbers were about a quarter too high, and absorption near the edge was often only half the measured."}, "notes": ["Coordinates of k are in the reciprocal axes of the conventional cell.", "The remaining notes are on the crystal's structure and ground state.", "The gap in r²SCAN+rVV10 is typically 20 to 30% too narrow, by our tests."], "caution": "The crystal's structure or ground state is in some doubt; see the notes after the results.", "values": {"refractive_index_at_long_wavelengths": 2.03, "electronic_permittivity": 4.11, "refractive_index_at_589_nm": 2.09, "refractive_index_at_589_nm_by_polarisation": {"perpendicular to the bc plane": 2.03, "along c": 2.11, "along b": 2.12}, "birefringence_at_long_wavelengths": 0.078, "birefringence_at_589_nm": 0.095, "abbe_number": 24, "onset_of_direct_absorption_at_1_per_μm_eV": 4.48, "onset_above_band_gap_eV": 0.09, "onset_of_direct_absorption_at_10_per_μm_eV": 4.65, "direct_absorption_at_589_nm_per_μm": 0, "efficiency_of_an_ideal_solar_cell_0.5_μm_thick_by_direct_absorption_percent": 0.0}, "structure": {"cell": {"a": 7.297, "b": 7.153, "c": 7.351, "beta": 101.17}, "sites": [["Ac", "4e", 0.1967, 0.0352, 0.2896], ["S", "4e", 0.0461, 0.7511, 0.0106], ["Cl", "4e", 0.4587, 0.2133, 0.6219]], "relaxed_in": "r²SCAN+rVV10", "starting_structure": "a guess, made by putting other elements into another crystal's structure, and relaxing or resizing it with learned potentials"}, "ground_state": {"method": "r²SCAN+rVV10", "program": "dft", "energy_above_hull_meV_per_atom": 21, "magnetic_order": "none"}, "notes_on_the_results": {"notes": ["Every transition is moved up by 0.64 eV, which makes the least direct gap 4.48 eV, as in HSE06. The band gap in HSE06 is 4.39 eV, and without phonons nothing is absorbed between the two.", "The transition across r²SCAN+rVV10's least direct gap, at a point near k = (0.5, 0.4, 0), is weak: its Kane energy 2|p|²/m is 0.33 eV, as a mean over polarisations. That is summed over the 2 transitions within about 0.03 eV of the lowest. The first transition at that point whose mean Kane energy is 1 eV or more lies 0.68 eV higher.", "Some polarisation reaches 1 per μm at 4.48 eV, and at 5.03 eV all of them do, a spread of 0.55 eV. The first polarisation lies along c and the last perpendicular to the bc plane, 90° apart.", "Up to 11 eV, the mean ε₂, smoothed by 0.1 eV, has a peak of 6.7 at 7.2 eV.", "The onsets share the error of HSE06's gap. In our tests on crystals other than halides to which it gave 4 to 6 eV, HSE06 missed 14 measured band gaps by 0.4 eV on average, nearly always too narrow, and 28 edges of absorption by as much, either way.", "The remaining notes are on the crystal's structure and ground state.", "Started from a learned potential's guess instead, DFT relaxes the crystal into another form, with space group P4/nmm and 29.52 Å³ per atom, which is 8 meV per atom lower.", "Another structure of this formula, one from our own calculations in space group R-3m, lies 21 meV per atom below the crystal."]}, "run_times": {"this_property": ["HSE06 single point with band energies (12 atoms, 16 k-points, bands at 9 k-points): 32 s on 16 vCPUs (Intel Xeon).", "r²SCAN+rVV10 single point with independent-particle optics, 2 runs (12 atoms, 48 k-points): 42 s (1 k-point for the optics, 80 empty bands) and 11 min (114 empty bands, k·p interpolation between the k-points) on 4 vCPUs (AMD EPYC).", "Together these used 56 vCPU-minutes."]}}